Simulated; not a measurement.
{"formula": "Ca2PbZrO6", "space_group": "R3", "property": "relaxed structure and formation energy", "method": {"name": "r²SCAN", "program": "dft", "known_error": "On oxides and halides in our tests, it missed measured formation enthalpies by 0.07 eV per atom and volumes by 1% on average. Its competing phases and elements may have used any of our builds. Put on one zero, their energies agreed within 0.13 meV per atom in nine of ten, but about one magnetic run in fifty ended in another state."}, "notes": ["A learned potential took the relaxation's first steps, and DFT finished it. No distortion of lower symmetry was looked for, except any that an order of spins or orbitals brings, so the crystal may be unstable against one.", "The values with spin–orbit coupling rest on a further run, with no atom moved. All the others leave it out. In our tests on four compounds of Pb, formation energies lay 0.12 eV per atom below measured enthalpies on average without the coupling, and 0.03 below with it.", "The hull is built from a list of measured and predicted phases of these elements, in the same method. Most of those were relaxed by a learned potential and then loosely by DFT, which in a few left the potential's cell as it was.", "In our tests the cohesive energies of 22 transition metals missed by 0.4 eV per atom on average, and a compound carries its elements' errors in proportion.", "Without spin–orbit coupling, which lowers free atoms of Tl, Pb, Bi and Po, the cohesive energy is too high.", "A label such as Ca1 counts that element's sites, in the structure's order.", "The formation energy is relative to fcc Ca, fcc Pb, ω-Zr (lower in r²SCAN than its usual form) and O₂ molecules.", "Our list of phases has no other structure of this formula, so none was compared.", "The gap in r²SCAN is typically 20 to 30% too narrow, by our tests."], "values": {"formation_energy_eV_per_atom": -2.754, "energy_above_hull_meV_per_atom": 25, "cohesive_energy_eV_per_atom": 5.73, "band_gap_eV": 3.0, "gap_is_direct": false, "least_direct_gap_eV": 3.12, "density_g_per_cm3": 5.77, "volume_Å3_per_atom": 13.66, "magnetic_order": "none", "formation_energy_with_spin_orbit_eV_per_atom": -2.729, "band_gap_with_spin_orbit_eV": 3.01, "least_direct_gap_with_spin_orbit_eV": 3.14, "dimensions_of_bonding": 3, "is_polar": true, "nearest_neighbours_Å": {"Zr–O": 2.05, "Pb–O": 2.14, "Ca–O": 2.32}, "neighbours": {"Ca1": "6 O (3 at 2.32 and 3 at 2.46 Å)", "Ca2": "6 O (3 at 2.34 and 3 at 2.45 Å)", "Pb": "6 O (3 at 2.14 and 3 at 2.24 Å) [PbO₆ octahedron, angles 82 to 99°]", "Zr": "6 O (3 at 2.05 and 3 at 2.16 Å) [ZrO₆ octahedron, angles 82 to 99°]", "O1": "1 Zr at 2.05 Å, 1 Pb at 2.24 Å and 2 Ca at 2.34 and 2.46 Å", "O2": "1 Pb at 2.14 Å, 1 Zr at 2.16 Å and 2 Ca at 2.32 and 2.45 Å"}, "shortest_distances_of_other_pairs_Å": {"Ca–Pb": 3.23, "Ca–Zr": 3.24}, "lowest_mixture_of_other_formulas": [{"formula": "CaPbO3", "space_group": "R-3", "share_of_atoms": 0.5, "formation_energy_eV_per_atom": -1.964, "structure_is_from": "OQMD"}, {"formula": "CaZrO3", "space_group": "Pnma", "share_of_atoms": 0.5, "formation_energy_eV_per_atom": -3.595, "structure_is_from": "the Materials Project"}], "energy_above_that_mixture_meV_per_atom": 25}, "structure": {"cell": {"a": 5.704, "c": 14.548}, "sites": [["Ca", "3a", 0, 0, 0], ["Ca", "3a", 0, 0, 0.4997], ["Pb", "3a", 0, 0, 0.2222], ["Zr", "3a", 0, 0, 0.7223], ["O", "9b", 0.067, 0.7226, 0.7892], ["O", "9b", 0.0712, 0.3599, 0.2916]], "relaxed_in": "r²SCAN", "before_relaxation": {"source": "a calculated one from the Alexandria database", "space_group": "R3", "cell": {"a": 5.761, "c": 14.794}, "sites": [["Ca", "3a", 0, 0, 0], ["Ca", "3a", 0, 0, 0.4998], ["Pb", "3a", 0, 0, 0.2209], ["Zr", "3a", 0, 0, 0.721], ["O", "9b", 0.0643, 0.7196, 0.7868], ["O", "9b", 0.0695, 0.3618, 0.2894]]}}, "notes_on_the_results": {"notes": ["Through its 6 O, Ca1 shares a face with 1 Pb, edges with 3 Zr, and corners with 6 Ca (Ca–O–Ca 117 to 118°) and 3 Pb. Through its 6 O, Ca2 shares a face with 1 Zr, edges with 3 Pb, and corners with 6 Ca (Ca–O–Ca 117 to 118°) and 3 Zr. Through its 6 O, Pb shares a face with 1 Ca, edges with 3 Ca, and corners with 3 Ca and 6 Zr. Through its 6 O, Zr shares a face with 1 Ca, edges with 3 Ca, and corners with 3 Ca and 6 Pb.", "No moments survive from a start with parallel spins.", "The band gap is indirect, from a point near k = (0.36, −0.23, 0.78) to the zone-boundary point k = (0, 0.5, 1). The least direct gap lies at the zone-boundary point k = (0, 0.5, 1). Here k is in the reciprocal axes of the conventional cell."]}, "run_times": {"relaxation_and_ground_state": ["The learned potential PET-MAD, first guess at the structure, which DFT may not use (10 atoms): 16 s on 4 vCPUs (AMD EPYC).", "r²SCAN single point, 3 runs (10 atoms): from 9 s (50 k-points) to 26 s (7×7×7 k-mesh) on 4 vCPUs (Intel Xeon), summing to 55 s.", "r²SCAN relaxation (10 atoms, 4×4×4 k-mesh, 6 steps): 18 s on 4 vCPUs (Intel Xeon).", "r²SCAN single point with band energies, 3 runs (10 atoms, 4×4×4 k-mesh): from 16 s (bands at 19 k-points) to 27 s (bands at 90 k-points) on 4 vCPUs (Intel Xeon), summing to 61 s.", "r²SCAN+SOC single point with band energies (10 atoms, 50 k-points, bands at 9 k-points): 22 s on 4 vCPUs (Intel Xeon).", "Together these used 11 vCPU-minutes."]}}